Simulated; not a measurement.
{"case": "Se in place of Ge at the interface of NiGe(101) on Ge(111)", "method": "The results below are calculated by density functional theory, and not measured. Each follows the name of its functional. The learned potential PET-MAD relaxed 274 starting structures. From its lowest and displacements of the best, r²SCAN in our DFT code (PAW, 500 eV, Gaussian smearing of 0.1 eV) relaxed 35 to 0.02 eV/Å on a shifted 3×3 k-mesh, and gave the listed sites' values on 6×5. The slab has a dipole correction. Its two ends are held, at the distance that PET-MAD's relaxation or else the clean cell gave, unless r²SCAN's stress across it was over 0.3 GPa and so reset that. HSE06, also in our DFT code, ran on the whole cell at r²SCAN's structures. Its value is its difference from r²SCAN on 2×2, added to r²SCAN's. Taking that on 2×2 with another shift instead moves the energies and shifts that are given by up to 0.10 eV. For 5 of HSE06's sites our DFT code warned that a state with a gap or unpaired electrons might lie lower, which wasn't pursued. Band edges are the bulk crystal's in the same functional, placed in the cell by the potential at its atoms. For the lower density, only each region's lowest site, and any undistorted rival of a distorted one, were relaxed again by r²SCAN in a wider cell, with spin where they had it and values on 3×3. The meshes leave a change of under about 0.03 eV between the densities unresolved. A site has spin only where a moment is given. Nothing has spin–orbit coupling.", "check_against_measurements": "This method failed its check against measurements: r²SCAN missed 14 segregation and partition energies at silicides and germanides by 0.46 eV (root mean square), against 0.28 eV for guessing zero, though nearly all of those rest on one study each and about half weren't at equilibrium. Its shifts at the lowest site missed 22 measured changes in the effective barrier, mostly at unknown densities of dopant, by 0.26 eV, against 0.29 eV for guessing no change, and had the right sign for only 11 of the 15 that were 0.1 eV or more. No measurement tested the segregation energy from the semiconductor's interior, which site is lowest, the barriers themselves, or any value in HSE06 or at the lower density.", "numerical_checks": "In 24 cases at contacts, r²SCAN single points in VASP came within 0.08 eV of our DFT code's for one segregation energy each and any shift, and a finer k-mesh moved those by up to 0.04 eV. A longer search found no lower site for that energy but for a form of Se in Si that only a dense sheet can take. A slab thinner by a fifth moved four dopants' energies at one contact by up to 0.07 eV from the semiconductor's interior and 0.13 eV from the metal's.", "limits": "This is one ordered interface at 0 K, with one dopant atom in each cell. It has no steps, dislocations, vacancies, clusters or second phases, which can dominate a real sample, and nothing tests whether so much of the dopant would dissolve.", "interface": "Calculated figures here are r²SCAN's, unless another method is named. NiGe (MnP type, space group Pnma, with a = 5.31, b = 3.45 and c = 5.80 Å before straining) is laid with its (101) face on Ge(111), and its [1 0 −1] direction along the semiconductor's [1 0 −1]. The semiconductor has r²SCAN's own lattice, and the contact is strained to fit it, by +2.0% along that direction and +0.7% across it. That leaves it under a mean tension of 2.8 GPa, which a relaxed film lacks. That stress lowers a dopant's energy inside the contact by about 0.09 eV for each 5 Å³ that it adds, and does the opposite for one that shrinks the crystal. This orientation was picked because it fits a small cell, and needn't be the one in which a real film grows. The Ge ends in a plane of 4 Ge. The next plane has 4 Ge, and the one over it 4 Ni and 2 Ge. At the interface, 3 Ge lie off the contact's own sites, and are counted with it. The bonds from the semiconductor to the contact, up to 1.2 times the sum of the covalent radii, are 4 Ge–Ge of 2.43 to 2.53 Å. The slab has 30 Å of the semiconductor under 16 Å of the contact. The contact's far face is held on the strained crystal's sites, and is bare. Hydrogen closes every bond of the semiconductor's far face. The learned potential PET-MAD searched over where each crystal ends and how the two lie, with single atoms of Ni and Ge added or removed, and r²SCAN relaxed 10 of its lowest structures. The lowest of those was taken. Short anneals with that potential then found no lower arrangement of the same atoms, and in r²SCAN another is only 0.17 eV higher. The search may have missed a lower structure, and kept only abrupt ones, so any mixing or further reaction of the two crystals is left out. The structure wasn't compared with a measured one.", "definitions": "The segregation energy is that of the cell with Se on the lowest site found at the interface, less that with it on the lowest found in one side's interior, both in place of Ge. It is negative where the dopant prefers the interface, which reaches from about 4.8 Å under the boundary to 3.7 Å over it. The boundary is the height at which Ge, below, meets NiGe. The energies in sites count from that lowest site at the interface. Every cell is neutral and has one dopant, so in an interior too the dopants form a sheet. Its carriers can pass to the other side, 1 to 2 nm away, so that reference isn't a bulk crystal's at a set Fermi level. The shift is the doped cell's barrier for electrons less the clean cell's, from the electrostatic potential at the deep atoms of each side, so that it includes any band bending in the first 1 to 2 nm. The barrier for holes changes by as much the other way. A barrier lies between the Fermi level and a band edge of bulk Ge, and is negative where the Fermi level is in that band. Se was also tried in place of Ni or as an interstitial, with DFT only where the potential put that near the lowest. Sites that replace different atoms are compared at the chemical potentials that the crystals Ge and NiGe set.", "warnings": ["HSE06 had a coarse k-mesh here, on which other contacts' shifts were up to about 0.1 eV off.", "Some of these results are doubtful; see the notes after them."], "dopant_density_in_1e14_per_cm2": 1.79, "segregation_energy_eV": {"from the interior of Ge": {"r2SCAN": -2.64, "HSE06": -2.77}, "from the interior of NiGe": {"r2SCAN": -1.46, "HSE06": -1.57}}, "electron_barrier_shift_eV": {"r2SCAN": -0.09, "HSE06": -0.09}, "lowest_site_at_the_interface": {"relaxed_in": "r2SCAN", "place": "the first atomic layer of NiGe", "sort": "in place of Ge", "height_over_the_boundary_A": 0.8, "neighbours": "1 Ni at 2.31 Å and 2 Ge at 2.41 to 2.57 Å", "replaces_atom": 87}, "partition_energy_eV": {"inside NiGe less inside Ge": {"r2SCAN": -1.18, "HSE06": -1.2}}, "barriers_eV": {"r2SCAN": {"clean": {"for electrons": 0.25, "for holes": 0.11}, "doped": {"for electrons": 0.16, "for holes": 0.2}}, "HSE06": {"clean": {"for electrons": 0.46, "for holes": 0.29}, "doped": {"for electrons": 0.37, "for holes": 0.38}}}, "at_a_lower_density_in_r2SCAN": {"dopant_density_in_1e14_per_cm2": 0.9, "segregation_energy_eV": {"from the interior of Ge": -2.68, "from the interior of NiGe": -1.54}, "electron_barrier_shift_eV": -0.05, "neighbours_at_the_interface": "1 Ni at 2.31 Å and 2 Ge at 2.41 to 2.57 Å"}, "sites": [{"relaxed_in": "r2SCAN", "place": "the interior of Ge", "sort": "in place of Ge", "height_over_the_boundary_A": -15.1, "neighbours": "4 Ge at 2.60 to 2.65 Å", "replaces_atom": 33, "counts_as_the_interface": false, "energy_eV": {"r2SCAN": 2.64, "HSE06": 2.77}, "raises_the_upper_ends_levels_against_the_lowers_by_eV": {"r2SCAN": 0.54}}, {"relaxed_in": "r2SCAN", "place": "the sixth atomic layer of Ge", "sort": "in place of Ge", "height_over_the_boundary_A": -8.6, "neighbours": "4 Ge at 2.57 to 2.70 Å", "replaces_atom": 61, "counts_as_the_interface": false, "energy_eV": {"r2SCAN": 2.52}, "raises_the_upper_ends_levels_against_the_lowers_by_eV": {"r2SCAN": 0.5}}, {"relaxed_in": "r2SCAN", "place": "the third atomic layer of Ge", "sort": "in place of Ge", "height_over_the_boundary_A": -4.4, "neighbours": "3 Ge at 2.52 to 2.57 Å", "replaces_atom": 64, "largest_move_of_another_atom_A": 1.0, "counts_as_the_interface": true, "energy_eV": {"r2SCAN": 2.03, "HSE06": 2.08}, "electron_barrier_shift_eV": {"r2SCAN": -0.41, "HSE06": -0.53}}, {"relaxed_in": "r2SCAN", "place": "the first atomic layer of Ge", "sort": "in place of Ge", "height_over_the_boundary_A": -1.3, "neighbours": "4 Ge at 2.54 to 2.87 Å", "replaces_atom": 112, "largest_move_of_another_atom_A": 0.8, "counts_as_the_interface": true, "energy_eV": {"r2SCAN": 1.59}, "electron_barrier_shift_eV": {"r2SCAN": -0.32}}, {"relaxed_in": "r2SCAN", "place": "the interface", "sort": "in place of Ge", "height_over_the_boundary_A": 0.7, "neighbours": "1 Ni at 2.38 Å and 2 Ge at 2.45 to 2.51 Å", "replaces_atom": 79, "moved_off_that_site_A": 1.6, "counts_as_the_interface": true, "energy_eV": {"r2SCAN": 0.48}, "electron_barrier_shift_eV": {"r2SCAN": 0.06}}, {"relaxed_in": "r2SCAN", "place": "the first atomic layer of NiGe", "sort": "in place of Ge", "height_over_the_boundary_A": 0.8, "neighbours": "1 Ni at 2.31 Å and 2 Ge at 2.41 to 2.57 Å", "replaces_atom": 87, "counts_as_the_interface": true, "energy_eV": {"r2SCAN": 0.0, "HSE06": 0.0}, "electron_barrier_shift_eV": {"r2SCAN": -0.09, "HSE06": -0.09}}, {"relaxed_in": "r2SCAN", "place": "the first atomic layer of NiGe", "sort": "in place of Ge", "height_over_the_boundary_A": 0.8, "neighbours": "1 Ni at 2.30 Å and 2 Ge at 2.39 to 2.58 Å", "replaces_atom": 87, "counts_as_the_interface": true, "energy_eV": {"r2SCAN": 0.02, "HSE06": 0.01}, "electron_barrier_shift_eV": {"r2SCAN": -0.1, "HSE06": -0.09}}, {"relaxed_in": "r2SCAN", "place": "the first atomic layer of NiGe", "sort": "in place of Ge", "height_over_the_boundary_A": 0.8, "neighbours": "1 Ni at 2.42 Å and 2 Ge at 2.45 to 2.54 Å", "replaces_atom": 79, "moved_off_that_site_A": 1.3, "counts_as_the_interface": true, "energy_eV": {"r2SCAN": 0.47}, "electron_barrier_shift_eV": {"r2SCAN": 0.04}}, {"relaxed_in": "r2SCAN", "place": "the interior of NiGe", "sort": "in place of Ge", "height_over_the_boundary_A": 7.2, "neighbours": "6 Ni at 2.35 to 2.52 Å", "replaces_atom": 110, "counts_as_the_interface": false, "energy_eV": {"r2SCAN": 1.51}}, {"relaxed_in": "r2SCAN", "place": "the interior of NiGe", "sort": "in place of Ge", "height_over_the_boundary_A": 8.3, "neighbours": "6 Ni at 2.30 to 2.54 Å", "replaces_atom": 116, "counts_as_the_interface": false, "energy_eV": {"r2SCAN": 1.46, "HSE06": 1.57}}], "change_in_an_electrons_potential_energy": {"about": "In r²SCAN, with the dopant on that lowest site: the median over the other atoms in slices of 4 Å, against the deep atoms of Ge.", "height_over_the_boundary_A": [-30, -26, -21, -18, -15, -10, -6, -2, 2, 6, 10, 14, 17], "eV": [0.0, 0.0, 0.0, 0.0, 0.0, 0.0, 0.0, 0.01, 0.08, 0.09, 0.09, 0.1, 0.1]}, "structures": {"about": "Cartesian positions in Å, both relaxed in r²SCAN. The doped one has the lowest site at the interface, and began from PET-MAD's relaxed structure. Atoms count from 1.", "cell": [[0.0, 6.9508, 0.0], [-8.0261, 0.0, 0.0], [0.0, 0.0, 62.732]], "boundary_z": 39.51, "held_atoms": [1, 2, 7, 8, 13, 14, 19, 20, 25, 26, 27, 28, 125, 126, 127, 128, 129, 130, 131, 132, 145, 146, 147, 148, 149, 150, 151, 152], "clean": ["Ge -0.006 2.322 8.041", "Ge -6.026 3.480 8.822", "Ge -6.026 3.482 11.270", "Ge -4.020 4.640 12.090", "Ge -4.020 4.641 14.545", "Ge -2.014 5.799 15.365", "Ge -2.013 5.797 8.042", "Ge -0.006 0.005 8.822", "Ge -0.007 0.007 11.270", "Ge -6.026 1.164 12.090", "Ge -6.027 1.165 14.545", "Ge -4.020 2.323 15.365", "Ge -4.019 2.322 8.041", "Ge -2.013 3.480 8.822", "Ge -2.013 3.482 11.270", "Ge -0.007 4.640 12.090", "Ge -0.007 4.641 14.545", "Ge -6.027 5.799 15.365", "Ge -6.026 5.797 8.043", "Ge -4.019 0.005 8.822", "Ge -4.020 0.007 11.270", "Ge -2.013 1.164 12.090", "Ge -2.014 1.165 14.545", "Ge -0.007 2.323 15.365", "H -0.006 2.323 6.500", "H -2.013 5.798 6.501", "H -4.019 2.323 6.500", "H -6.025 5.798 6.502", "Ge -2.014 5.800 17.823", "Ge -0.008 0.007 18.643", "Ge -0.009 0.008 21.101", "Ge -6.028 1.166 21.921", "Ge -6.029 1.167 24.379", "Ge -4.024 2.325 25.202", "Ge -4.026 2.326 27.661", "Ge -2.019 3.484 28.479", "Ge -2.022 3.485 30.938", "Ge -0.024 4.648 31.765", "Ge -0.035 4.649 34.227", "Ge -6.049 5.809 35.017", "Ge -4.021 2.324 17.822", "Ge -2.015 3.482 18.642", "Ge -2.015 3.483 21.100", "Ge -0.008 4.640 21.918", "Ge -0.008 4.641 24.375", "Ge -6.029 5.799 25.196", "Ge -6.030 5.801 27.653", "Ge -4.020 6.952 28.466", "Ge -4.017 6.949 30.920", "Ge -2.023 1.163 31.747", "Ge -2.025 1.165 34.204", "Ge -8.017 2.300 34.956", "Ge -6.027 5.800 17.823", "Ge -4.021 0.007 18.643", "Ge -4.021 0.008 21.102", "Ge -2.015 1.166 21.922", "Ge -2.016 1.168 24.381", "Ge -0.009 2.325 25.202", "Ge -0.009 2.327 27.662", "Ge -6.031 3.489 28.486", "Ge -6.033 3.493 30.948", "Ge -4.021 4.641 31.777", "Ge -4.027 4.644 34.248", "Ge -2.035 5.823 35.089", "Ge -0.008 2.324 17.822", "Ge -6.027 3.482 18.642", "Ge -6.027 3.483 21.099", "Ge -4.021 4.640 21.920", "Ge -4.022 4.642 24.378", "Ge -2.013 5.799 25.195", "Ge -2.012 5.799 27.651", "Ge -0.009 0.008 28.477", "Ge -0.008 0.012 30.936", "Ge -6.013 1.166 31.733", "Ge -6.000 1.164 34.180", "Ge -4.014 2.322 35.071", "Ge -6.078 5.811 37.467", "Ge -4.112 6.954 38.382", "Ge -7.964 0.063 40.927", "Ge -7.977 2.307 37.386", "Ge -6.030 3.505 38.293", "Ge -6.641 3.555 40.667", "Ge -2.027 5.845 37.581", "Ge -8.029 0.047 38.395", "Ge -4.671 0.061 40.806", "Ge -4.017 2.326 37.555", "Ge -1.082 3.547 40.487", "Ni -2.275 0.048 42.205", "Ni -6.304 1.597 42.041", "Ni -5.006 1.842 44.483", "Ni -0.967 0.069 44.593", "Ge -3.334 0.061 44.388", "Ge -0.701 1.762 42.848", "Ge -3.906 1.905 42.314", "Ge -6.565 0.069 43.839", "Ni -6.703 0.063 46.106", "Ni -2.711 1.747 46.065", "Ge -5.125 1.802 46.818", "Ge -0.359 1.810 46.152", "Ni -2.264 3.545 42.375", "Ni -6.302 5.488 42.055", "Ni -5.013 5.233 44.486", "Ni -0.892 3.533 44.528", "Ge -3.278 3.539 44.563", "Ge -0.687 5.313 42.870", "Ge -3.919 5.167 42.320", "Ge -6.562 3.535 43.627", "Ni -6.707 3.538 46.000", "Ni -2.712 5.328 46.067", "Ge -5.127 5.274 46.819", "Ge -0.361 5.267 46.146", "Ge -1.939 3.469 38.216", "Ni -1.386 1.806 48.410", "Ni -5.403 0.063 48.461", "Ge -7.751 0.062 48.330", "Ge -2.991 0.062 47.696", "Ni -3.100 0.062 49.995", "Ni -7.123 1.804 49.917", "Ni -5.828 1.801 52.296", "Ni -1.772 0.061 52.331", "Ge -4.134 0.062 52.246", "Ge -1.509 1.803 50.728", "Ge -4.775 1.804 50.064", "Ge -7.402 0.062 51.544", "Ni -7.453 0.061 53.860", "Ni -3.458 1.799 53.819", "Ni -2.141 1.799 56.191", "Ni -6.135 0.061 56.232", "Ge -0.462 0.061 56.109", "Ge -5.868 1.799 54.613", "Ge -1.105 1.799 53.941", "Ge -3.726 0.061 55.438", "Ni -1.385 5.270 48.410", "Ni -5.388 3.538 48.443", "Ge -7.731 3.538 48.306", "Ge -2.971 3.538 47.657", "Ni -3.096 3.537 49.983", "Ni -7.122 5.270 49.917", "Ni -5.828 5.273 52.295", "Ni -1.773 3.537 52.336", "Ge -4.132 3.537 52.239", "Ge -1.509 5.271 50.727", "Ge -4.775 5.271 50.064", "Ge -7.409 3.537 51.545", "Ni -7.453 3.537 53.860", "Ni -3.458 5.274 53.819", "Ni -2.141 5.274 56.191", "Ni -6.135 3.537 56.232", "Ge -0.462 3.537 56.109", "Ge -5.868 5.274 54.613", "Ge -1.105 5.274 53.941", "Ge -3.726 3.537 55.438"], "doped": ["Ge -0.006 2.322 8.019", "Ge -6.026 3.480 8.800", "Ge -6.035 3.481 11.248", "Ge -4.030 4.639 12.068", "Ge -4.038 4.638 14.524", "Ge -2.032 5.796 15.344", "Ge -2.013 5.797 8.021", "Ge -0.006 0.005 8.800", "Ge -0.015 0.006 11.248", "Ge -6.036 1.163 12.068", "Ge -6.044 1.163 14.524", "Ge -4.039 2.320 15.344", "Ge -4.019 2.322 8.019", "Ge -2.012 3.480 8.800", "Ge -2.022 3.481 11.248", "Ge -0.017 4.639 12.068", "Ge -0.025 4.639 14.524", "Ge -6.045 5.796 15.344", "Ge -6.026 5.797 8.021", "Ge -4.019 0.005 8.800", "Ge -4.028 0.006 11.248", "Ge -2.023 1.163 12.068", "Ge -2.031 1.163 14.524", "Ge -0.026 2.320 15.344", "H -0.006 2.323 6.478", "H -2.013 5.798 6.480", "H -4.019 2.323 6.478", "H -6.025 5.798 6.480", "Ge -2.041 5.796 17.802", "Ge -0.036 0.003 18.623", "Ge -0.044 0.003 21.081", "Ge -6.065 1.161 21.901", "Ge -6.074 1.161 24.360", "Ge -4.069 2.318 25.183", "Ge -4.079 2.317 27.643", "Ge -2.074 3.477 28.458", "Ge -2.086 3.478 30.916", "Ge -0.088 4.637 31.748", "Ge -0.110 4.641 34.210", "Ge -6.126 5.794 35.011", "Ge -4.047 2.320 17.801", "Ge -2.042 3.478 18.622", "Ge -2.050 3.478 21.080", "Ge -0.044 4.635 21.899", "Ge -0.052 4.634 24.356", "Ge -6.075 5.793 25.178", "Ge -6.084 5.793 27.635", "Ge -4.074 6.944 28.449", "Ge -4.078 6.937 30.903", "Ge -2.087 1.158 31.725", "Ge -2.093 1.164 34.180", "Ge -8.079 2.288 34.934", "Ge -6.054 5.796 17.802", "Ge -4.048 0.003 18.623", "Ge -4.057 0.003 21.082", "Ge -2.052 1.161 21.902", "Ge -2.060 1.162 24.361", "Ge -0.054 2.319 25.183", "Ge -0.064 2.319 27.643", "Ge -6.086 3.479 28.466", "Ge -6.097 3.482 30.928", "Ge -4.088 4.629 31.761", "Ge -4.104 4.632 34.233", "Ge -2.114 5.824 35.053", "Ge -0.034 2.321 17.802", "Ge -6.054 3.478 18.622", "Ge -6.063 3.478 21.079", "Ge -4.058 4.635 21.901", "Ge -4.066 4.636 24.360", "Ge -2.058 5.793 25.176", "Ge -2.064 5.792 27.632", "Ge -0.063 0.001 28.462", "Ge -0.069 0.003 30.923", "Ge -6.072 1.155 31.718", "Ge -6.061 1.150 34.167", "Ge -4.081 2.313 35.071", "Ge -6.182 5.780 37.464", "Ge -4.209 6.901 38.389", "Ge -8.015 0.043 40.952", "Ge -8.041 2.236 37.364", "Ge -6.133 3.473 38.292", "Ge -6.656 3.505 40.709", "Ge -2.129 5.819 37.537", "Ge -8.137 -0.004 38.414", "Ge -4.789 0.031 40.811", "Ge -4.119 2.273 37.571", "Se -1.147 3.818 40.317", "Ni -2.263 0.089 42.234", "Ni -6.325 1.594 42.055", "Ni -5.005 1.836 44.482", "Ni -0.964 0.083 44.641", "Ge -3.330 0.067 44.397", "Ge -0.680 1.751 42.892", "Ge -3.913 1.884 42.300", "Ge -6.571 0.059 43.851", "Ni -6.684 0.062 46.121", "Ni -2.698 1.764 46.053", "Ge -5.109 1.806 46.817", "Ge -0.341 1.823 46.168", "Ni -2.240 3.523 42.331", "Ni -6.341 5.454 42.064", "Ni -5.001 5.237 44.486", "Ni -0.898 3.531 44.524", "Ge -3.282 3.535 44.510", "Ge -0.704 5.347 42.942", "Ge -3.895 5.193 42.326", "Ge -6.559 3.534 43.650", "Ni -6.688 3.542 46.013", "Ni -2.697 5.315 46.054", "Ge -5.109 5.272 46.820", "Ge -0.344 5.261 46.157", "Ge -2.005 3.430 38.101", "Ni -1.378 1.807 48.410", "Ni -5.389 0.065 48.457", "Ge -7.740 0.063 48.337", "Ge -2.973 0.065 47.683", "Ni -3.092 0.061 49.986", "Ni -7.112 1.804 49.921", "Ni -5.821 1.802 52.295", "Ni -1.769 0.062 52.331", "Ge -4.129 0.062 52.245", "Ge -1.503 1.802 50.728", "Ge -4.765 1.803 50.064", "Ge -7.396 0.063 51.545", "Ni -7.453 0.061 53.860", "Ni -3.458 1.799 53.819", "Ni -2.141 1.799 56.191", "Ni -6.135 0.061 56.232", "Ge -0.462 0.061 56.109", "Ge -5.868 1.799 54.613", "Ge -1.105 1.799 53.941", "Ge -3.726 0.061 55.438", "Ni -1.378 5.271 48.408", "Ni -5.374 3.538 48.448", "Ge -7.719 3.539 48.313", "Ge -2.956 3.539 47.659", "Ni -3.088 3.539 49.981", "Ni -7.113 5.272 49.920", "Ni -5.821 5.273 52.295", "Ni -1.768 3.538 52.334", "Ge -4.125 3.537 52.240", "Ge -1.502 5.273 50.727", "Ge -4.766 5.274 50.063", "Ge -7.403 3.538 51.547", "Ni -7.453 3.537 53.860", "Ni -3.458 5.274 53.819", "Ni -2.141 5.274 56.191", "Ni -6.135 3.537 56.232", "Ge -0.462 3.537 56.109", "Ge -5.868 5.274 54.613", "Ge -1.105 5.274 53.941", "Ge -3.726 3.537 55.438"]}, "notes_on_the_results": {"warnings": ["On some of the other sites r²SCAN's Fermi level reaches a band edge, which limits their shifts.", "In r²SCAN a site about halfway to the interior of Ge differs from the like site there by −0.13 eV, so that reference depends on its depth or its neighbours."]}, "run_times": ["r²SCAN relaxation in our DFT code, 46 runs (152 to 153 atoms): 475 to 1,425 s each on 16 vCPUs (AMD EPYC).", "search of the dopant's sites with the learned potential PET-MAD (152 atoms): 446 s on 16 vCPUs (Intel Xeon).", "r²SCAN single point in our DFT code, 14 runs (2 to 152 atoms): 5 to 304 s each on 16 vCPUs (AMD EPYC).", "r²SCAN single point in our DFT code, 18 runs (152 to 304 atoms): 239 to 583 s each on 32 vCPUs (AMD EPYC).", "HSE06 single point in our DFT code, 12 runs (152 atoms): 239 to 478 s each on 32 vCPUs (AMD EPYC).", "r²SCAN relaxation in our DFT code, 4 runs (304 atoms): 774 to 1,107 s each on 32 vCPUs (AMD EPYC).", "r²SCAN band edges of a bulk crystal in our DFT code, 2 runs (2 atoms): 6 to 7 s each on 16 vCPUs (AMD EPYC).", "HSE06 band edges of a bulk crystal in our DFT code (2 atoms): 9 s on 16 vCPUs (AMD EPYC)."]}